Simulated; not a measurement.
{"formula": "SrSiP2", "space_group": "C2/c", "property": "refractive index and optical absorption", "method": {"name": "r²SCAN by independent particles, moved to HSE06's gap, without excitons, local fields, phonons or spin–orbit coupling", "program": "dft", "known_error": "In our tests on 54 crystals with direct gaps over 1.2 eV, it missed the refractive index measured below the gap by 3% on average, while Abbe numbers were about a quarter too high, and absorption near the edge was often only half the measured."}, "notes": ["The onsets share the error of HSE06's gap. In our tests on 150 semiconductors to which it gave 1 to 4 eV, HSE06 missed the measured gap by 0.3 eV on average, and was up to about 1 eV too narrow in ionic ones.", "The remaining notes are on the crystal's structure and ground state.", "The gap in r²SCAN is typically 20 to 30% too narrow, by our tests."], "caution": "Some of these results are doubtful; see the notes after them.", "values": {"refractive_index_at_long_wavelengths": 2.82, "electronic_permittivity": 7.93, "refractive_index_at_589_nm": 3.12, "refractive_index_at_589_nm_by_polarisation": {"nearly perpendicular to the ab plane": 3.09, "at 7° from a": 3.13, "along b": 3.13}, "birefringence_at_long_wavelengths": 0.02, "birefringence_at_589_nm": 0.041, "abbe_number": null, "onset_of_direct_absorption_at_1_per_μm_eV": 2.26, "onset_above_band_gap_eV": 0.7, "onset_of_direct_absorption_at_10_per_μm_eV": 3.02, "direct_absorption_at_589_nm_per_μm": 0.42, "efficiency_of_an_ideal_solar_cell_0.5_μm_thick_by_direct_absorption_percent": 13.2}, "structure": {"cell": {"a": 10.334, "b": 10.321, "c": 14.067, "beta": 100.64}, "sites": [["Sr", "8f", 0.027, 0.1792, 0.391], ["Sr", "8f", 0.2078, 0.4475, 0.115], ["Si", "8f", 0.1026, 0.1885, 0.6613], ["Si", "8f", 0.1451, 0.4365, 0.838], ["P", "4e", 0, 0.4273, 0.25], ["P", "4e", 0, 0.9421, 0.25], ["P", "8f", 0.0382, 0.3209, 0.9361], ["P", "8f", 0.1993, 0.0564, 0.5664], ["P", "8f", 0.2425, 0.1908, 0.2477]], "relaxed_in": "r²SCAN", "starting_structure": "a calculated one from the Alexandria database"}, "ground_state": {"method": "r²SCAN", "program": "dft", "energy_above_hull_meV_per_atom": 0, "magnetic_order": "none"}, "notes_on_the_results": {"notes": ["Every transition is moved up by 0.42 eV, which makes the least direct gap 1.60 eV, as in HSE06. The band gap in HSE06 is 1.56 eV, and without phonons nothing is absorbed between the two.", "The transition across r²SCAN's least direct gap, at Γ, is forbidden or nearly so: its Kane energy 2|p|²/m is under 0.01 eV. The first transition at that point whose mean Kane energy is 1 eV or more lies 1.54 eV higher.", "Direct absorption that is under 1 per μm, but can still matter in a thick piece, begins at the least direct gap of 1.60 eV.", "Some polarisation reaches 1 per μm at 2.23 eV, and at 2.41 eV all of them do, a spread of 0.18 eV. The first polarisation lies along b and the last at 7° from c, 90° apart.", "Up to 9 eV, the mean ε₂, smoothed, has a peak of 15 at 5.0 eV.", "Light of 589 nm lies above the direct gap, so the index there is the real part of a complex one, which we haven't tested and which can change fast with the wavelength. The mean index rises by 0.2712 from 656 to 486 nm, for an Abbe number of 7.8, which doesn't count, since the crystal absorbs at or near those wavelengths.", "Sunlight (AM1.5G) offers 26.7 mA/cm² above the band gap of 1.56 eV, of which a film 500 nm thick on a mirror, with no reflection at its front, absorbs 11.5. With only the radiative loss of a perfect absorber with that gap, a film's efficiency would be 13.2%."]}, "run_times": {"this_property": ["HSE06 single point with band energies (32 atoms, 18 k-points, bands at 5 k-points): 53 s on 32 vCPUs (AMD EPYC).", "r²SCAN single point with independent-particle optics, 2 runs (32 atoms, 24 k-points): 26 s (1 k-point for the optics, 86 empty bands) and 5.6 min (176 empty bands) on 16 vCPUs (AMD EPYC).", "Together these used 2.1 vCPU-hours."]}}